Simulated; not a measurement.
{"formula": "C7H9FN2O2", "space_group": "P-1", "property": "relaxed structure and formation energy", "method": {"name": "r²SCAN+rVV10", "program": "dft", "known_error": "On molecular and organic crystals with hydrogen in our tests, none with a Hubbard U, it put 14 formation energies 0.1 eV per atom below their measured enthalpies, and made volumes 5% too small, on average. Its competing phases and elements may have used any of our builds. Put on one zero, their energies agreed within 0.13 meV per atom in nine of ten, but about one magnetic run in fifty ended in another state."}, "notes": ["The hull is built from a list of measured and predicted phases of these elements, in the same method. Most of those were relaxed by a learned potential and then loosely by DFT, which in a few left the potential's cell as it was.", "The formation energy leaves out zero-point energy, which matters with so much hydrogen, and in our tests those of compounds rich in N–H bonds lay 0.06 to 0.19 eV per atom below their measured enthalpies.", "The cohesive energy is relative to free atoms, and not to free molecules.", "An organic compound can lie far above the hull and still keep, since its bonds change only over high barriers.", "The groups are judged by their atoms' distances, and leave out bonds to metals.", "A label such as C1 counts that element's sites, in the structure's order.", "The formation energy is relative to graphite, H₂ molecules, O₂ molecules, N₂ molecules and F₂ molecules.", "Our list of phases has no other structure of this formula, so none was compared.", "In a crystal of molecules, the gap in r²SCAN+rVV10 was typically 35 to 45% narrower than by G₀W₀ in our tests."], "values": {"formation_energy_eV_per_atom": -0.373, "energy_above_hull_meV_per_atom": 249, "cohesive_energy_eV_per_atom": 4.71, "band_gap_eV": 3.41, "gap_is_direct": false, "least_direct_gap_eV": 3.54, "density_g_per_cm3": 1.56, "volume_Å3_per_atom": 8.75, "magnetic_order": "none", "covalent_groups_of_non_metals_per_formula_unit": {"C7H9FN2O2": 1}, "dimensions_of_bonding": 0, "is_polar": false, "nearest_neighbours_Å": {"H–N": 1.05, "C–H": 1.08, "C–O": 1.24, "C–N": 1.3, "C–F": 1.35, "C–C": 1.37}, "neighbours": {"C1": "2 C at 1.37 and 1.49 Å and 1 N at 1.37 Å", "C2": "1 F at 1.35 Å and 2 C at 1.37 and 1.43 Å", "C3": "3 H at 1.09 Å and 1 C at 1.53 Å", "C4": "1 O at 1.24 Å, 1 N at 1.38 Å and 1 C at 1.43 Å", "C5": "2 H at 1.09 Å (107° apart) and 2 C at 1.49 and 1.53 Å (C–C–C 112°)", "C6": "3 H (1 at 1.08 and 2 at 1.09 Å) and 1 O at 1.44 Å", "C7": "2 N at 1.30 and 1.35 Å and 1 O at 1.32 Å", "H1, H2, H3, H4, H5, H6, H7 and H9": "1 C at 1.08 to 1.09 Å", "H8": "1 N at 1.05 Å, facing 1 O at 1.68 Å (N–H···O 177°)", "O1": "1 C at 1.24 Å", "O2": "2 C at 1.32 and 1.44 Å (117° apart)", "N1": "2 C at 1.30 and 1.37 Å (117° apart)", "N2": "1 H at 1.05 Å and 2 C at 1.35 and 1.38 Å (C–N–C 122°)", "F": "1 C at 1.35 Å"}, "lowest_mixture_of_other_formulas": [{"formula": "(NH4)2CO3·H2O", "space_group": "Pnma", "share_of_atoms": 0.405, "formation_energy_eV_per_atom": -0.855, "structure_is_from": "OQMD"}, {"formula": "C", "share_of_atoms": 0.309}, {"formula": "NH4F", "space_group": "P-43m", "share_of_atoms": 0.286, "formation_energy_eV_per_atom": -0.962, "structure_is_from": "our own calculations"}], "energy_above_that_mixture_meV_per_atom": 249}, "measured": ["Measured at 296 K: a = 4.571 Å, b = 8.498 Å, c = 10.855 Å, α = 88.04°, β = 79.74° and γ = 79.62° (Ye and Yang, Acta Crystallographica E, 2009; COD 2223444). The relaxed volume is 9.9% smaller. In the measured cell, the relaxed fractional coordinates put every atom but H within 0.25 Å of its measured place, and every H within 0.42 Å. A measured place of H is often rough, above all where it was found with X-rays, which hardly see H and put it too near the atom that it is bonded to.", "Measured: volume 9.72 Å³/atom (296 K, diffraction)."], "structure": {"cell": {"a": 4.343, "b": 8.171, "c": 10.638, "alpha": 91.07, "beta": 78.63, "gamma": 83.94}, "sites": [["C", "2i", 0.0455, 0.2245, 0.1893], ["C", "2i", 0.0738, 0.0751, 0.2441], ["C", "2i", 0.1074, 0.2748, 0.955], ["C", "2i", 0.1504, 0.9674, 0.6479], ["C", "2i", 0.268, 0.2647, 0.0708], ["C", "2i", 0.3298, 0.5738, 0.3499], ["C", "2i", 0.3952, 0.6933, 0.6598], ["H", "2i", 0.0403, 0.1549, 0.9309], ["H", "2i", 0.1048, 0.6372, 0.0246], ["H", "2i", 0.1323, 0.6404, 0.4158], ["H", "2i", 0.2658, 0.3148, 0.8715], ["H", "2i", 0.3505, 0.3831, 0.0888], ["H", "2i", 0.2762, 0.5676, 0.2542], ["H", "2i", 0.4745, 0.1729, 0.0514], ["H", "2i", 0.4395, 0.1395, 0.4752], ["H", "2i", 0.4542, 0.3685, 0.6522], ["O", "2i", 0.147, 0.1028, 0.5969], ["O", "2i", 0.3621, 0.4108, 0.3989], ["N", "2i", 0.1952, 0.6565, 0.7605], ["N", "2i", 0.3834, 0.8403, 0.6034], ["F", "2i", 0.3154, 0.9587, 0.1975]], "relaxed_in": "r²SCAN+rVV10", "before_relaxation": {"source": "a measured one from the Crystallography Open Database", "space_group": "P-1", "cell": {"a": 4.571, "b": 8.498, "c": 10.855, "alpha": 88.04, "beta": 79.74, "gamma": 79.62}, "sites": [["C", "2i", 0.0212, 0.2123, 0.196], ["C", "2i", 0.0446, 0.069, 0.2525], ["C", "2i", 0.0903, 0.2598, 0.9661], ["C", "2i", 0.1656, 0.9689, 0.6427], ["C", "2i", 0.2321, 0.2487, 0.0809], ["C", "2i", 0.3317, 0.5711, 0.3392], ["C", "2i", 0.4039, 0.697, 0.6603], ["H", "2i", 0.0324, 0.1595, 0.9527], ["H", "2i", 0.0851, 0.6573, 0.0231], ["H", "2i", 0.1616, 0.638, 0.3878], ["H", "2i", 0.2328, 0.2844, 0.895], ["H", "2i", 0.293, 0.35, 0.0925], ["H", "2i", 0.2999, 0.567, 0.2543], ["H", "2i", 0.4085, 0.1645, 0.0689], ["H", "2i", 0.4724, 0.148, 0.4588], ["H", "2i", 0.4886, 0.3858, 0.6595], ["O", "2i", 0.1625, 0.1002, 0.5895], ["O", "2i", 0.3654, 0.4109, 0.3917], ["N", "2i", 0.2058, 0.6623, 0.7615], ["N", "2i", 0.3901, 0.8399, 0.6042], ["F", "2i", 0.275, 0.9479, 0.2103]]}}, "notes_on_the_results": {"notes": ["DFT reaches this structure both by itself and after a learned potential has taken the relaxation's first steps. No distortion of lower symmetry was looked for, except any that an order of spins or orbitals brings, so the crystal may be unstable against one.", "Its volume ends 10% smaller than in the measured structure from which it began. The calculation leaves out thermal and zero-point expansion.", "The strongest bonds, judged by their lengths, form separate C₇H₉O₂N₂F groups, and the shortest contact between those is H–O at 1.68 Å. Between atoms other than H it is O–N at 2.73 Å.", "The NH₄F in the mixture lies 11 meV per atom below a measured form, which is in space group P6_3mc (COD 2107259).", "No moments survive from a start with parallel spins.", "The band gap is indirect, from the zone-boundary point k = (0.5, 0, 0.5) to the zone-boundary point k = (0, 0, 0.5). The least direct gap lies at the zone-boundary point k = (0, 0, 0.5). Here k is in the reciprocal axes of the conventional cell."]}, "run_times": {"relaxation_and_ground_state": ["The learned potential PET-MAD, first guess at the structure, which DFT may not use (42 atoms): 35 s on 4 vCPUs (AMD EPYC).", "r²SCAN+rVV10 single point, 2 runs (42 atoms, spin-polarised): 13 s (30 k-points) and 16 s (24 k-points) on 16 vCPUs (Intel Xeon).", "r²SCAN+rVV10 relaxation, 5 runs (42 atoms): from 10 s (108 k-points, 2 steps) to 48 s (30 k-points, 16 steps) on 16 vCPUs, summing to 1.9 min.", "r²SCAN+rVV10 single point with band energies, 2 runs (42 atoms, 30 k-points): 6 s (bands at 38 k-points) and 9 s (bands at 106 k-points) on 16 vCPUs (AMD EPYC).", "Together these used 45 vCPU-minutes."]}}